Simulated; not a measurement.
{"material": "amorphous SiO₂/largely crystalline HfO₂ with an oxide layer of 75% W and 25% Ce", "family": "dipole layers between amorphous silica and largely crystalline hafnia", "design": {"dopant": "W", "codopant": "Ce", "share": 25}, "added_cations_1e14_per_cm2": {"Ce": 1.81, "W": 5.44}, "method": "Learned potentials made this structure. NEP89 quenched the two films, and PET-MAD relaxed them, and then, with every mass set to 25 u, melted the middle of the stack at 5000 K, held it at 3200 K for 4.5 ps, cooled it to 1400 K in 9 ps and then to 100 K, and relaxed it. r²SCAN at 500 eV (PAW, Γ point, dipole correction) then relaxed it for up to 12 steps, towards 0.12 eV/Å. Atoms tagged 0 stayed where the potentials put them, and those tagged 2 moved as one body. The undoped stacks' and crystalline oxides' values were calculated beforehand in the DFT code, with the same PAW files. A threshold shift is the vacuum step of a blank, which is the same stack with a layer of HfO₂, less this stack's.", "check_against_measurements": "This method missed its check: for six elements, differences between mean shifts were 0.32 V off, where 0.25 was allowed and predicting no change gives 0.44. That supports a large change's direction, and not its size. The other quantities are unchecked. No measured shift was compared for Ce. No measured shift was compared for W.", "limits": "There is no silicon channel, gate metal or fixed charge, and the layer was put at the interface by hand. The potentials have no explicit long-range electrostatics. PET-MAD's energies favour large dipoles more than r²SCAN's do, so it probably exaggerates differences between layers. The slab's free faces can set its gap. The melt's height is fixed by an assumed volume for each oxide, which the added thickness mostly repeats.", "note": "This is one small glass. Its step scatters from glass to glass by 0.6 to 1.2 V, depending on the layer, so only the mean of many is a prediction. A state's shares are as the DFT code divides it among the atoms, and another division would give other shares.", "zero_of_the_shifts": "The blank only adds HfO₂ to HfO₂, which should shift nothing, yet its vacuum step lies 0.26 ± 0.05 V from that of the stack with no layer, for an unknown cause. So the zero of these shifts is unsure by about that much, and those from the blank were mostly more negative than the measured ones.", "threshold_shift_of_all_cells_V": {"mean": -0.38, "standard_error": 0.066, "cells": 123, "mean_from_the_stack_with_no_layer": -0.108}, "r2SCAN": {"vacuum_step_hafnia_less_silica_eV": -1.167, "slab_gap_eV": 1.478, "highest_filled_state_shares": {"Si": 0.0, "O": 0.94, "Hf": 0.05, "W": 0.0, "Ce": 0.01}, "lowest_empty_state_shares": {"Si": 0.0, "O": 0.05, "Hf": 0.0, "W": 0.0, "Ce": 0.94}, "threshold_shift_V": -0.673, "largest_force_left_eV_per_angstrom": 0.086, "dopants": {"Ce": {"effective_coordination_number": 5.19, "oxygen_bond_angstrom": 2.232, "share_of_its_oxygens_on_Si": 0.2, "share_of_its_oxygens_on_Hf": 0.3}, "W": {"effective_coordination_number": 4.44, "oxygen_bond_angstrom": 1.826, "share_of_its_oxygens_on_Si": 0.18, "share_of_its_oxygens_on_Hf": 0.57}}, "Si_O_Si_bridges": 44, "oxygens_on_one_Si": 8, "O_O_bonds": 0}, "structure_from_the_learned_potentials": {"cell_angstrom": [10.5, 10.5, 30.0], "elements": "Si O O O O Si Si O O O Si O Si O O Si Si O Si Si O O O O O O O Si O O Si O O O O O O O Si O Si Si O O Si O Si O O O O Si O O O O Si O O O Si O O Si O O Si O O Si Si Si O O O O Hf O O Hf Hf O O O O O Hf O O O O O Hf O O O Hf O O O O O O Hf O O Hf Hf Hf O O O O O Hf O O Hf Hf Hf O O Hf O O Hf O O O O Hf Hf O O Hf O Hf O Hf Hf O Hf Hf O O W O O O W O Ce O O O O W W O O O O W O O O O O O Ce O W O O", "tags": "111110100100100011010101010011010011110010011010100100100001111001011011112111211211121112121122212211112122121221111112222221212122112222122222111111111111111111111111111111", "positions_angstrom": [[5.612, 2.429, 13.391], [4.492, 7.93, 11.803], [1.972, 8.458, 11.168], [9.428, 7.674, 13.0], [3.458, 4.783, 17.543], [1.683, 9.349, 5.745], [9.287, 6.609, 9.47], [3.358, 4.165, 8.341], [4.925, 0.256, 5.503], [8.432, 7.368, 10.643], [9.61, 0.079, 5.93], [5.833, 0.377, 7.97], [4.818, 2.8, 10.582], [0.012, 7.313, 8.622], [5.95, 8.423, 5.174], [5.747, 9.278, 8.24], [7.74, 2.23, 9.807], [4.324, 4.285, 11.023], [7.364, 8.308, 6.018], [7.42, 0.4, 12.289], [2.105, 6.207, 7.589], [0.066, 3.904, 12.442], [8.967, 1.576, 5.752], [8.676, 10.157, 12.974], [4.511, 8.769, 7.294], [5.825, 8.877, 9.766], [7.072, 8.589, 7.601], [4.584, 9.181, 5.7], [8.788, 3.134, 10.625], [1.821, 0.512, 12.084], [1.116, 0.447, 8.05], [4.944, 1.995, 11.966], [8.209, 4.13, 6.442], [3.106, 8.949, 5.022], [8.476, 5.256, 12.226], [2.75, 6.114, 12.224], [7.711, 0.879, 10.74], [6.167, 9.871, 12.184], [8.014, 2.541, 6.674], [8.266, 6.064, 8.342], [8.26, 6.859, 12.215], [0.682, 6.831, 7.217], [0.907, 7.991, 6.139], [0.51, 9.646, 14.191], [5.108, 9.266, 11.15], [1.533, 2.036, 8.035], [9.563, 9.083, 13.805], [8.243, 2.182, 8.246], [1.917, 4.744, 10.204], [2.145, 10.183, 7.057], [6.48, 2.259, 6.266], [2.221, 10.055, 10.861], [10.131, 0.107, 7.487], [10.202, 5.732, 6.561], [7.005, 1.57, 13.344], [7.892, 6.78, 5.848], [8.597, 5.654, 6.792], [3.987, 2.076, 7.075], [8.492, 9.428, 5.61], [10.007, 5.359, 10.19], [2.824, 4.627, 11.561], [3.426, 6.715, 9.708], [6.24, 2.871, 9.809], [5.31, 1.259, 6.707], [0.48, 10.253, 5.051], [3.658, 2.081, 9.701], [3.064, 2.584, 8.274], [1.348, 10.416, 9.551], [3.843, 10.169, 10.692], [2.675, 5.5, 8.908], [3.125, 7.32, 11.207], [9.483, 4.37, 11.346], [2.631, 6.828, 15.791], [5.142, 3.136, 20.674], [1.926, 9.245, 23.164], [4.019, 8.91, 17.191], [6.95, 9.287, 19.297], [7.159, 0.088, 21.258], [8.925, 9.245, 23.162], [1.61, 5.27, 16.949], [0.06, 3.84, 19.594], [3.676, 8.919, 24.977], [5.241, 7.8, 19.232], [4.494, 2.097, 14.518], [0.191, 0.113, 21.377], [1.922, 1.272, 22.962], [1.846, 1.103, 20.74], [0.218, 5.212, 21.324], [2.085, 3.055, 20.365], [5.425, 3.993, 23.163], [4.016, 2.443, 18.213], [8.926, 3.997, 23.166], [5.58, 6.439, 20.701], [0.077, 7.698, 20.505], [3.675, 1.226, 24.917], [0.174, 6.478, 24.927], [3.677, 10.358, 23.446], [6.713, 1.852, 19.285], [7.176, 6.477, 24.922], [1.927, 3.997, 23.161], [7.353, 7.761, 20.659], [7.192, 5.231, 21.326], [8.942, 5.208, 19.347], [5.407, 1.212, 20.835], [0.178, 3.667, 24.976], [2.433, 7.555, 18.727], [5.425, 7.772, 24.553], [0.174, 10.36, 23.447], [7.292, 3.842, 19.65], [7.174, 3.667, 24.978], [8.804, 1.07, 16.336], [0.175, 8.92, 24.976], [8.923, 1.273, 22.966], [3.633, 0.476, 21.41], [3.716, 3.996, 19.453], [3.689, 5.55, 21.061], [3.273, 8.248, 20.966], [9.021, 1.011, 20.709], [9.007, 6.572, 20.839], [8.925, 7.773, 24.553], [8.927, 6.524, 22.968], [3.677, 6.477, 24.925], [5.425, 2.521, 24.552], [5.423, 1.272, 22.966], [0.175, 1.227, 24.919], [1.764, 6.67, 20.659], [7.174, 8.918, 24.977], [5.704, 5.094, 19.204], [5.423, 6.52, 22.969], [8.876, 2.986, 20.724], [8.926, 2.522, 24.552], [1.924, 7.774, 24.556], [8.575, 0.016, 19.06], [8.18, 8.016, 18.045], [0.176, 5.112, 23.453], [5.426, 9.243, 23.16], [3.676, 5.11, 23.451], [7.176, 1.226, 24.923], [4.186, 3.145, 16.367], [7.176, 5.109, 23.451], [1.924, 6.524, 22.972], [1.926, 2.522, 24.548], [7.177, 10.36, 23.449], [3.675, 3.668, 24.976], [2.414, 3.854, 15.421], [9.556, 8.207, 16.942], [5.488, 7.247, 15.191], [0.125, 9.506, 17.394], [8.462, 2.962, 18.102], [3.545, 8.864, 19.29], [7.809, 5.41, 15.223], [0.287, 1.416, 17.153], [6.832, 6.87, 13.011], [2.496, 3.629, 12.797], [5.093, 10.164, 19.523], [2.425, 10.316, 19.219], [7.39, 1.479, 17.436], [6.333, 5.56, 14.413], [0.196, 1.71, 19.41], [0.036, 6.744, 17.037], [0.584, 3.603, 17.55], [0.341, 5.136, 14.976], [3.932, 8.014, 15.672], [2.202, 1.07, 16.178], [6.216, 2.444, 16.525], [6.113, 4.011, 13.348], [8.893, 8.632, 15.283], [0.416, 2.242, 14.614], [6.628, 10.325, 17.457], [2.222, 0.549, 14.157], [1.528, 5.29, 19.137], [1.034, 3.807, 14.067], [3.536, 9.183, 14.406], [5.181, 4.773, 15.57]]}, "structure_after_r2SCAN": {"cell_angstrom": [10.5, 10.5, 30.0], "elements": "Si O O O O Si Si O O O Si O Si O O Si Si O Si Si O O O O O O O Si O O Si O O O O O O O Si O Si Si O O Si O Si O O O O Si O O O O Si O O O Si O O Si O O Si O O Si Si Si O O O O Hf O O Hf Hf O O O O O Hf O O O O O Hf O O O Hf O O O O O O Hf O O Hf Hf Hf O O O O O Hf O O Hf Hf Hf O O Hf O O Hf O O O O Hf Hf O O Hf O Hf O Hf Hf O Hf Hf O O W O O O W O Ce O O O O W W O O O O W O O O O O O Ce O W O O", "tags": "111110100100100011010101010011010011110010011010100100100001111001011011112111211211121112121122212211112122121221111112222221212122112222122222111111111111111111111111111111", "positions_angstrom": [[5.634, 2.453, 13.334], [4.478, 7.907, 11.807], [1.95, 8.444, 11.185], [9.463, 7.719, 12.983], [3.489, 4.879, 17.382], [1.683, 9.349, 5.745], [9.288, 6.613, 9.457], [3.358, 4.165, 8.341], [4.925, 0.256, 5.503], [8.46, 7.38, 10.634], [9.61, 0.079, 5.93], [5.833, 0.377, 7.97], [4.805, 2.806, 10.551], [0.012, 7.313, 8.622], [5.95, 8.423, 5.174], [5.747, 9.278, 8.24], [7.697, 2.237, 9.785], [4.317, 4.29, 10.996], [7.364, 8.308, 6.018], [7.402, 0.402, 12.255], [2.105, 6.207, 7.589], [0.095, 3.867, 12.318], [8.967, 1.576, 5.752], [8.691, 10.182, 12.897], [4.511, 8.769, 7.294], [5.796, 8.875, 9.766], [7.072, 8.589, 7.601], [4.584, 9.181, 5.7], [8.69, 3.161, 10.64], [1.746, 0.524, 12.036], [1.116, 0.447, 8.05], [4.96, 1.994, 11.922], [8.209, 4.13, 6.442], [3.106, 8.949, 5.022], [8.552, 5.293, 12.25], [2.726, 6.09, 12.215], [7.66, 0.882, 10.703], [6.158, 9.86, 12.181], [8.014, 2.541, 6.674], [8.266, 6.064, 8.342], [8.303, 6.889, 12.207], [0.682, 6.831, 7.217], [0.907, 7.991, 6.139], [0.491, 9.728, 14.192], [5.091, 9.248, 11.161], [1.533, 2.036, 8.035], [9.566, 9.138, 13.768], [8.243, 2.182, 8.246], [1.902, 4.743, 10.186], [2.145, 10.183, 7.057], [6.48, 2.259, 6.266], [2.196, 10.035, 10.856], [10.131, 0.107, 7.487], [10.202, 5.732, 6.561], [7.001, 1.562, 13.325], [7.892, 6.78, 5.848], [8.597, 5.654, 6.792], [3.987, 2.076, 7.075], [8.492, 9.428, 5.61], [9.993, 5.336, 10.137], [2.817, 4.61, 11.535], [3.412, 6.717, 9.714], [6.2, 2.88, 9.737], [5.31, 1.259, 6.707], [0.48, 10.253, 5.051], [3.638, 2.069, 9.699], [3.064, 2.584, 8.274], [1.345, 10.381, 9.533], [3.819, 10.159, 10.733], [2.675, 5.5, 8.908], [3.105, 7.308, 11.215], [9.463, 4.376, 11.305], [2.659, 6.942, 15.61], [4.665, 3.086, 20.675], [1.938, 9.315, 22.955], [4.043, 9.001, 17.038], [6.926, 9.332, 19.201], [7.178, 0.147, 21.039], [8.936, 9.315, 22.953], [1.668, 5.426, 16.812], [0.126, 3.912, 19.434], [3.688, 8.989, 24.767], [5.279, 7.829, 19.068], [4.498, 2.143, 14.446], [0.176, 0.204, 21.155], [1.933, 1.343, 22.753], [1.844, 1.158, 20.538], [0.212, 5.318, 21.124], [1.937, 3.138, 20.248], [5.437, 4.064, 22.953], [3.836, 2.487, 18.102], [8.938, 4.067, 22.957], [5.586, 6.464, 20.525], [0.1, 7.799, 20.329], [3.686, 1.296, 24.708], [0.186, 6.548, 24.718], [3.688, 10.428, 23.237], [6.652, 2.089, 19.175], [7.187, 6.547, 24.713], [1.938, 4.067, 22.952], [7.343, 7.816, 20.545], [7.24, 5.267, 21.09], [9.015, 5.333, 19.088], [5.344, 1.31, 20.655], [0.19, 3.737, 24.766], [2.463, 7.604, 18.544], [5.437, 7.843, 24.343], [0.186, 10.43, 23.238], [7.445, 4.012, 19.335], [7.186, 3.737, 24.768], [8.653, 1.09, 16.114], [0.186, 8.991, 24.766], [8.935, 1.343, 22.756], [3.607, 0.464, 21.212], [3.593, 4.073, 19.325], [3.676, 5.644, 20.899], [3.298, 8.32, 20.789], [9.012, 1.133, 20.506], [9.038, 6.672, 20.638], [8.936, 7.843, 24.344], [8.938, 6.594, 22.759], [3.688, 6.547, 24.715], [5.436, 2.592, 24.343], [5.434, 1.342, 22.757], [0.186, 1.297, 24.71], [1.791, 6.772, 20.501], [7.185, 8.988, 24.768], [5.666, 5.02, 19.102], [5.435, 6.59, 22.76], [8.917, 3.104, 20.51], [8.937, 2.592, 24.342], [1.936, 7.844, 24.347], [8.452, 0.228, 18.81], [8.271, 8.108, 18.03], [0.187, 5.182, 23.244], [5.438, 9.314, 22.951], [3.688, 5.181, 23.242], [7.188, 1.296, 24.714], [4.103, 3.174, 16.272], [7.188, 5.179, 23.241], [1.936, 6.594, 22.762], [1.937, 2.592, 24.339], [7.188, 10.43, 23.24], [3.687, 3.738, 24.767], [2.368, 3.964, 15.307], [9.602, 8.355, 16.875], [5.505, 7.3, 15.077], [0.096, 9.723, 17.284], [8.57, 2.919, 17.87], [3.56, 8.932, 19.105], [7.75, 5.376, 15.233], [0.105, 1.639, 16.943], [6.856, 6.884, 12.952], [2.485, 3.602, 12.756], [5.094, 10.224, 19.348], [2.41, 10.341, 19.032], [7.325, 1.455, 17.326], [6.33, 5.568, 14.338], [0.186, 1.768, 19.182], [0.14, 6.929, 16.93], [0.592, 3.767, 17.395], [0.296, 5.293, 14.791], [3.966, 8.121, 15.506], [2.149, 1.246, 16.051], [6.129, 2.495, 16.509], [6.164, 4.018, 13.254], [8.86, 8.706, 15.238], [0.324, 2.371, 14.569], [6.55, 10.328, 17.3], [2.206, 0.657, 14.081], [1.609, 5.357, 18.996], [0.989, 3.913, 13.979], [3.556, 9.31, 14.255], [5.097, 4.811, 15.399]]}, "run_times": ["melt and quench of 2 cells with the learned potential PET-MAD, 64 runs (174 atoms): 2,205 to 5,605 s each on 4 vCPUs (AMD EPYC, Intel Xeon).", "r²SCAN relaxation, 128 runs (174 atoms): 479 to 16,549 s each on 16 vCPUs (AMD EPYC, Intel Xeon).", "HSE06 single point, 4 runs (174 atoms): 662 to 1,140 s each on 16 vCPUs (AMD EPYC, Intel Xeon)."]}